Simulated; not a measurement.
{"material": "amorphous SiO₂/largely crystalline HfO₂ with an oxide layer of 50% W and 50% Yb, at 10.9×10¹⁴ cations/cm²", "family": "thinner and thicker dipole layers between amorphous silica and largely crystalline hafnia", "design": {"dopant": "Yb", "codopant": "W", "share": 50, "cations": 12}, "added_cations_1e14_per_cm2": {"W": 5.44, "Yb": 5.44}, "method": "Learned potentials made this structure. NEP89 quenched the two films, and PET-MAD relaxed them, and then, with every mass set to 25 u, melted the middle of the stack at 5000 K, held it at 3200 K for 4.5 ps, cooled it to 1400 K in 9 ps and then to 100 K, and relaxed it. r²SCAN in VASP at 420 eV (PAW, Γ point, dipole correction) then relaxed it for up to 12 steps, towards 0.12 eV/Å. Atoms tagged 0 stayed where the potentials put them, and those tagged 2 moved as one body. A threshold shift is the vacuum step of a blank, which is the same stack with a layer of HfO₂, less this stack's. The learned potential is poor for open 4f shells, so it melted Lu in place of Yb, and only the DFT relaxation tells the two apart. There Yb is trivalent, with its 4f electrons held in the core, so their levels are left out of the gap. Our DFT code has no PAW file of Eu, Gd or Yb with 4f in the core, so VASP calculated these cells. The undoped ones are our DFT code's. The blank's layer has as many cations as this one. What HSE06 adds to the blank is taken from a blank with eight. No cell was tested for whether bonds still join the silica to the hafnia.", "check_against_measurements": "At this dose the method failed its check. With La, Al and Y, mean shifts from the blank were 0.37 V off, where predicting no shift gives 0.29, though the three came out in the measured order. From the stack with no layer, which wasn't the check's zero, they were 0.20 V off. The measured values were interpolated or scaled from other doses, and the other elements and quantities are unchecked at this one. No measured shift was compared for W. No measured shift was compared for Yb.", "limits": "There is no silicon channel, gate metal or fixed charge, and the layer was put at the interface by hand. The potentials have no explicit long-range electrostatics. PET-MAD's energies favour large dipoles more than r²SCAN's do, so it probably exaggerates differences between layers. The slab's free faces can set its gap. The melt's height is fixed by an assumed volume for each oxide, which the added thickness mostly repeats.", "note": "This is one small glass. Its step scatters from glass to glass by 0.6 to 1.2 V, depending on the layer, so only the mean of many is a prediction. A state's shares are of its weight inside VASP's PAW spheres, and another division would give other shares.", "zero_of_the_shifts": "The blank only adds HfO₂ to HfO₂, which should shift nothing, yet its vacuum step lies 0.41 ± 0.05 V from that of the stack with no layer, for an unknown cause. So the zero of these shifts is unsure by about that much, and those from the blank were mostly more negative than the measured ones. This layer's mean shift is negative from the blank and positive from the stack with no layer, so the calculation doesn't show which way it moves a threshold.", "threshold_shift_of_all_cells_V": {"mean": -0.281, "standard_error": 0.092, "cells": 128, "mean_from_the_stack_with_no_layer": 0.129}, "r2SCAN": {"vacuum_step_hafnia_less_silica_eV": -0.703, "slab_gap_eV": 2.612, "highest_filled_state_shares": {"Si": 0.0, "O": 0.95, "Hf": 0.05, "Yb": 0.0, "W": 0.0}, "lowest_empty_state_shares": {"Si": 0.0, "O": 0.22, "Hf": 0.02, "Yb": 0.06, "W": 0.7}, "threshold_shift_V": -0.002, "largest_force_left_eV_per_angstrom": 0.157, "dopants": {"W": {"effective_coordination_number": 4.38, "oxygen_bond_angstrom": 1.825, "share_of_its_oxygens_on_Si": 0.04, "share_of_its_oxygens_on_Hf": 0.48}, "Yb": {"effective_coordination_number": 5.05, "oxygen_bond_angstrom": 2.181, "share_of_its_oxygens_on_Si": 0.32, "share_of_its_oxygens_on_Hf": 0.29}}, "Si_O_Si_bridges": 46, "oxygens_on_one_Si": 5, "O_O_bonds": 0}, "structure_from_the_learned_potentials": {"cell_angstrom": [10.5, 10.5, 32.0], "elements": "Si Si O O Si O Si O O O O O Si O O O Si O O O O Si O O Si O O O O O Si O O O O O O Si O O Si O O O Si O O O O O O Si O Si O O O Si O Si Si O Si Si Si Si Si O Si O Si O O O O Hf O Hf O O Hf O O Hf Hf Hf O Hf Hf O Hf O O O O O O O O Hf Hf O O O Hf Hf O Hf O O O O O Hf O O Hf Hf O O O Hf O O O O O Hf O O O Hf Hf O O O O Hf Hf Hf O O O O Yb O O O O W Yb Yb W O O W O W O O O W O O O Yb O W O O Yb O O O O O O O O O O Yb O", "tags": "111011001010100101001111001110011000111011100111001000000111101000000110222122221111121121111222212122212212221121122211112111211122212211212121111111111111111111111111111111111111111", "positions_angstrom": [[9.465, 7.143, 11.899], [1.01, 5.232, 10.968], [9.368, 7.598, 10.234], [8.092, 8.083, 7.92], [0.24, 2.964, 9.212], [9.055, 7.028, 13.562], [3.524, 4.917, 7.946], [3.116, 3.634, 7.001], [1.966, 9.29, 10.388], [4.098, 6.416, 5.454], [4.36, 3.178, 11.617], [0.769, 2.7, 6.025], [1.628, 8.051, 11.386], [2.774, 8.664, 6.424], [2.64, 6.227, 7.587], [7.64, 1.346, 9.853], [5.498, 5.743, 6.086], [0.51, 4.507, 9.612], [1.29, 6.825, 5.498], [4.812, 10.078, 6.018], [4.654, 9.27, 10.534], [4.501, 4.61, 10.791], [0.229, 8.219, 12.13], [3.381, 0.938, 10.935], [6.309, 0.128, 6.212], [5.06, 5.32, 7.593], [5.494, 7.897, 12.514], [4.159, 5.834, 11.74], [3.523, 4.562, 9.515], [6.863, 2.955, 7.655], [2.055, 2.389, 6.981], [5.172, 2.012, 9.413], [1.695, 6.655, 10.567], [10.346, 6.828, 7.839], [1.585, 2.335, 8.539], [8.13, 5.674, 8.933], [2.824, 8.021, 12.513], [7.422, 0.512, 11.24], [5.987, 1.098, 11.817], [6.619, 6.899, 6.03], [9.657, 2.078, 11.973], [10.384, 2.049, 10.484], [6.151, 7.248, 9.956], [3.594, 10.123, 8.453], [2.75, 7.057, 6.193], [7.825, 6.266, 11.573], [6.07, 4.657, 10.362], [7.203, 9.412, 11.111], [6.418, 1.572, 5.453], [9.166, 7.465, 5.598], [8.721, 0.715, 12.155], [3.431, 10.082, 6.847], [10.021, 4.987, 6.088], [7.791, 7.989, 6.313], [2.642, 0.963, 6.483], [6.151, 4.342, 5.479], [6.517, 0.387, 7.797], [4.111, 7.079, 12.756], [0.07, 9.86, 14.219], [3.342, 10.017, 10.028], [4.807, 1.763, 10.953], [9.66, 3.036, 8.008], [7.071, 5.914, 10.163], [9.029, 7.041, 8.759], [10.364, 6.546, 6.228], [6.956, 3.012, 6.022], [6.589, 1.735, 8.682], [8.534, 3.008, 5.626], [9.867, 3.431, 6.433], [3.988, 6.476, 14.254], [5.922, 8.436, 11.031], [7.341, 9.453, 5.76], [5.952, 7.347, 26.541], [8.345, 9.096, 24.534], [3.145, 0.346, 26.489], [5.229, 5.581, 18.334], [5.624, 2.097, 24.73], [9.762, 0.343, 25.019], [5.952, 0.348, 26.541], [3.095, 9.098, 24.532], [2.851, 9.252, 22.391], [9.1, 2.622, 20.59], [1.935, 7.522, 22.374], [2.677, 2.1, 22.47], [1.23, 5.925, 18.534], [7.096, 9.096, 26.119], [0.182, 10.466, 18.769], [8.716, 9.124, 22.285], [4.51, 7.347, 25.014], [5.583, 3.936, 19.252], [5.461, 0.521, 21.159], [9.324, 8.776, 20.512], [4.422, 7.121, 22.898], [5.624, 5.596, 24.729], [3.094, 2.098, 24.532], [0.703, 0.344, 26.545], [3.094, 5.6, 24.532], [1.774, 0.34, 22.71], [8.393, 3.848, 26.493], [2.676, 5.687, 22.314], [1.848, 5.594, 26.119], [5.952, 3.848, 26.543], [0.373, 9.096, 24.731], [4.046, 2.075, 20.923], [7.097, 5.596, 26.12], [1.848, 2.095, 26.119], [9.485, 8.856, 16.539], [7.097, 2.096, 26.12], [0.702, 3.845, 26.547], [3.143, 3.847, 26.487], [9.272, 5.408, 20.722], [7.563, 8.717, 18.437], [8.344, 2.098, 24.535], [0.226, 3.876, 20.923], [7.287, 0.018, 21.77], [3.144, 7.347, 26.49], [9.76, 7.344, 25.02], [4.511, 3.848, 25.015], [4.9, 8.867, 21.133], [9.32, 3.859, 22.842], [6.477, 2.337, 21.755], [8.405, 5.748, 22.447], [0.372, 5.595, 24.733], [1.107, 7.843, 18.855], [3.437, 3.682, 14.26], [7.135, 7.633, 22.16], [0.372, 2.095, 24.734], [9.789, 8.504, 18.618], [1.608, 5.418, 20.558], [9.565, 0.384, 22.875], [0.704, 7.345, 26.544], [1.849, 9.094, 26.118], [9.76, 3.844, 25.02], [4.226, 5.732, 20.886], [8.394, 7.347, 26.494], [8.394, 0.345, 26.492], [4.975, 8.338, 17.238], [5.233, 3.8, 21.206], [4.512, 0.348, 25.016], [8.394, 1.94, 22.275], [5.623, 9.098, 24.728], [4.367, 0.312, 22.849], [8.344, 5.599, 24.534], [6.056, 6.897, 19.605], [2.309, 2.491, 12.738], [4.737, 5.581, 16.305], [1.242, 6.323, 16.35], [6.9, 10.439, 16.414], [1.371, 2.076, 20.58], [7.681, 3.538, 16.132], [3.154, 7.213, 16.284], [8.987, 0.213, 15.552], [6.185, 9.553, 17.783], [1.913, 4.264, 11.822], [8.4, 2.806, 17.554], [4.839, 4.61, 14.765], [9.552, 7.329, 22.942], [5.548, 7.159, 21.373], [4.094, 3.876, 22.881], [9.536, 6.464, 17.972], [6.536, 5.285, 21.833], [1.688, 0.656, 19.426], [8.782, 4.806, 15.358], [3.25, 6.038, 18.186], [7.031, 5.03, 17.327], [8.623, 4.652, 18.851], [2.644, 1.142, 18.092], [1.446, 10.498, 15.126], [0.181, 4.162, 18.841], [0.32, 2.068, 13.072], [9.804, 6.888, 15.738], [5.799, 3.33, 15.724], [0.415, 1.021, 16.168], [6.161, 4.848, 13.599], [5.61, 0.168, 19.093], [2.651, 9.96, 20.358], [1.564, 3.823, 22.529], [2.277, 9.139, 15.936], [8.629, 3.284, 12.041], [8.073, 2.196, 14.997], [10.216, 5.636, 11.883], [8.33, 4.928, 13.166], [2.65, 0.87, 14.147]]}, "structure_after_r2SCAN": {"cell_angstrom": [10.5, 10.5, 32.0], "elements": "Si Si O O Si O Si O O O O O Si O O O Si O O O O Si O O Si O O O O O Si O O O O O O Si O O Si O O O Si O O O O O O Si O Si O O O Si O Si Si O Si Si Si Si Si O Si O Si O O O O Hf O Hf O O Hf O O Hf Hf Hf O Hf Hf O Hf O O O O O O O O Hf Hf O O O Hf Hf O Hf O O O O O Hf O O Hf Hf O O O Hf O O O O O Hf O O O Hf Hf O O O O Hf Hf Hf O O O O Yb O O O O W Yb Yb W O O W O W O O O W O O O Yb O W O O Yb O O O O O O O O O O Yb O", "tags": "111011001010100101001111001110011000111011100111001000000111101000000110222122221111121121111222212122212212221121122211112111211122212211212121111111111111111111111111111111111111111", "positions_angstrom": [[9.475, 7.11, 11.912], [1.022, 5.196, 10.988], [9.368, 7.571, 10.245], [8.092, 8.083, 7.92], [0.238, 2.958, 9.216], [9.06, 7.016, 13.577], [3.524, 4.917, 7.946], [3.116, 3.634, 7.001], [2.006, 9.243, 10.435], [4.098, 6.416, 5.454], [4.367, 3.152, 11.611], [0.769, 2.7, 6.025], [1.662, 8.004, 11.434], [2.774, 8.664, 6.424], [2.64, 6.227, 7.587], [7.639, 1.328, 9.851], [5.498, 5.743, 6.086], [0.501, 4.499, 9.623], [1.29, 6.825, 5.498], [4.812, 10.078, 6.018], [4.674, 9.25, 10.533], [4.504, 4.591, 10.802], [0.244, 8.181, 12.133], [3.39, 0.911, 10.938], [6.309, 0.128, 6.212], [5.06, 5.32, 7.593], [5.498, 7.884, 12.543], [4.183, 5.786, 11.795], [3.531, 4.57, 9.518], [6.863, 2.955, 7.655], [2.055, 2.389, 6.981], [5.169, 1.998, 9.407], [1.73, 6.614, 10.603], [10.346, 6.828, 7.839], [1.585, 2.335, 8.539], [8.13, 5.674, 8.933], [2.835, 7.949, 12.586], [7.427, 0.49, 11.238], [5.99, 1.075, 11.811], [6.619, 6.899, 6.03], [9.664, 2.057, 11.979], [10.378, 2.032, 10.482], [6.154, 7.219, 9.989], [3.594, 10.123, 8.453], [2.75, 7.057, 6.193], [7.844, 6.217, 11.592], [6.074, 4.631, 10.362], [7.209, 9.389, 11.138], [6.418, 1.572, 5.453], [9.166, 7.465, 5.598], [8.726, 0.694, 12.155], [3.431, 10.082, 6.847], [10.021, 4.987, 6.088], [7.791, 7.989, 6.313], [2.642, 0.963, 6.483], [6.151, 4.342, 5.479], [6.517, 0.387, 7.797], [4.144, 7.024, 12.821], [0.153, 9.794, 14.229], [3.358, 9.989, 10.031], [4.813, 1.745, 10.948], [9.66, 3.036, 8.008], [7.082, 5.886, 10.181], [9.029, 7.041, 8.759], [10.364, 6.546, 6.228], [6.956, 3.012, 6.022], [6.589, 1.735, 8.682], [8.534, 3.008, 5.626], [9.867, 3.431, 6.433], [4.08, 6.419, 14.328], [5.928, 8.411, 11.058], [7.341, 9.453, 5.76], [5.944, 7.154, 26.58], [8.337, 8.902, 24.573], [3.137, 0.153, 26.528], [5.133, 5.434, 18.418], [5.615, 1.903, 24.769], [9.754, 0.149, 25.058], [5.944, 0.154, 26.581], [3.087, 8.904, 24.571], [2.846, 9.124, 22.426], [9.345, 2.212, 20.758], [1.984, 7.364, 22.414], [2.693, 1.964, 22.51], [1.233, 5.899, 18.632], [7.088, 8.902, 26.158], [0.266, 10.404, 18.83], [8.709, 8.927, 22.355], [4.502, 7.153, 25.054], [5.449, 3.76, 19.262], [5.502, 0.337, 21.217], [9.251, 8.69, 20.536], [4.452, 6.901, 22.945], [5.615, 5.402, 24.768], [3.086, 1.904, 24.571], [0.695, 0.15, 26.584], [3.086, 5.406, 24.572], [1.774, 0.209, 22.701], [8.385, 3.654, 26.532], [2.675, 5.521, 22.339], [1.84, 5.4, 26.159], [5.944, 3.654, 26.582], [0.365, 8.902, 24.771], [4.093, 1.873, 20.998], [7.089, 5.402, 26.159], [1.84, 1.901, 26.159], [9.549, 8.861, 16.578], [7.089, 1.902, 26.159], [0.694, 3.651, 26.587], [3.135, 3.653, 26.527], [9.191, 5.176, 20.774], [7.605, 8.526, 18.433], [8.336, 1.904, 24.574], [0.205, 3.695, 20.908], [7.264, -0.168, 21.961], [3.136, 7.153, 26.53], [9.752, 7.151, 25.059], [4.503, 3.654, 25.054], [4.953, 8.668, 21.154], [9.292, 3.676, 22.9], [6.561, 2.156, 21.651], [8.379, 5.544, 22.517], [0.364, 5.401, 24.772], [1.07, 7.783, 19.021], [3.436, 3.585, 14.22], [7.166, 7.422, 22.198], [0.364, 1.901, 24.774], [9.818, 8.532, 18.671], [1.595, 5.298, 20.607], [9.575, 0.157, 22.959], [0.696, 7.151, 26.584], [1.841, 8.9, 26.158], [9.752, 3.65, 25.06], [4.223, 5.545, 20.903], [8.385, 7.153, 26.533], [8.386, 0.152, 26.531], [5.029, 8.22, 17.229], [5.252, 3.595, 21.227], [4.504, 0.154, 25.056], [8.425, 1.718, 22.362], [5.614, 8.904, 24.768], [4.376, 0.099, 22.894], [8.336, 5.405, 24.574], [6.15, 6.646, 19.653], [2.325, 2.404, 12.706], [4.496, 5.296, 16.422], [1.25, 6.322, 16.419], [6.998, 10.334, 16.445], [1.542, 2.034, 20.485], [7.664, 3.515, 16.195], [3.185, 7.132, 16.353], [9.031, 0.146, 15.511], [6.249, 9.426, 17.8], [1.918, 4.194, 11.812], [8.392, 2.893, 17.672], [4.826, 4.489, 14.815], [9.544, 7.127, 22.985], [5.564, 6.953, 21.417], [4.104, 3.681, 22.905], [9.558, 6.511, 17.969], [6.511, 5.076, 21.916], [1.834, 0.558, 19.415], [8.758, 4.819, 15.426], [3.218, 6.097, 18.301], [6.907, 5.009, 17.322], [8.602, 4.845, 18.808], [2.768, 0.948, 18.011], [1.507, 10.44, 15.181], [0.117, 4.155, 18.871], [0.338, 2.012, 13.064], [9.832, 6.891, 15.785], [5.792, 3.182, 15.746], [0.428, 0.972, 16.185], [6.202, 4.803, 13.699], [5.712, 0.008, 19.162], [2.748, 9.835, 20.39], [1.556, 3.649, 22.528], [2.338, 9.067, 15.985], [8.637, 3.265, 12.069], [8.15, 2.16, 15.095], [10.237, 5.606, 11.91], [8.34, 4.912, 13.222], [2.693, 0.816, 14.164]]}, "run_times": ["melt and quench of 2 cells with the learned potential PET-MAD, 64 runs (183 atoms): 2,363 to 5,221 s each on 4 vCPUs (AMD EPYC, Intel Xeon).", "r²SCAN relaxation in VASP, 128 runs (183 atoms): 1,918 to 6,652 s each on 16 vCPUs (AMD EPYC, Intel Xeon).", "HSE06 single point in VASP, 4 runs (183 atoms): 1,917 to 3,871 s each on 16 vCPUs (AMD EPYC)."]}